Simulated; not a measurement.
{"formula": "CaCu4Si3", "space_group": "P4/mmm", "property": "electric field gradients and quadrupole couplings", "method": {"name": "r²SCAN", "program": "dft", "known_error": "In our tests on 74 crystals, 83 quadrupole couplings of various elements lay typically 10% from the measured ones, and within 25% four times in five, though small ones can be far off."}, "notes": ["The gradients are for atoms at rest. Vzz is the tensor's principal value of largest size. A coupling is the size of eQVzz/h, for the isotope's tabulated quadrupole moment Q (Stone, IAEA, INDC(NDS)-0833, 2021). A site's number counts its element's sites in the structure's order."], "caution": "Some of these results are doubtful; see the notes after them.", "structure": {"cell": {"a": 4.014, "c": 7.514}, "sites": [["Ca", "1a", 0, 0, 0], ["Cu", "4i", 0, 0.5, 0.3257], ["Si", "1b", 0, 0, 0.5], ["Si", "2h", 0.5, 0.5, 0.156]], "relaxed_in": "r²SCAN", "starting_structure": "a calculated one from the Alexandria database"}, "values": {"sites": {"Ca": {"Vzz_1e21_V_per_m2": 0.64, "asymmetry": 0.0, "isotope": "43Ca", "quadrupole_coupling_size_MHz": 0.63, "highest_NQR_line_MHz": 0.135}, "Cu": {"Vzz_1e21_V_per_m2": 2.05, "asymmetry": 0.22, "Vzz_axis": "at right angles to c", "isotope": "63Cu", "quadrupole_coupling_size_MHz": 10.9, "highest_NQR_line_MHz": 5.49}, "Si1": {"Vzz_1e21_V_per_m2": 2.11, "asymmetry": 0.0}, "Si2": {"Vzz_1e21_V_per_m2": 0.36, "asymmetry": 0.0}}}, "ground_state": {"method": "r²SCAN", "program": "dft", "energy_above_hull_meV_per_atom": 60, "magnetic_order": "none"}, "notes_on_the_results": {"notes": ["By Löwdin's projections, Cu's d orbitals hold 9.69 electrons, and dxy + dx²−y² − (dxz + dyz)/2 − dz² is +0.02, with z along the axis of Vzz. These counts move charge from anions to cations, so they compare only between sites with like neighbours, and to about 0.03 electron. A positive imbalance makes Vzz more positive, but uneven p orbitals, which aren't counted, often outweigh it.", "At Ca, Si1 and Si2, a coarser mesh of k-points may change the gradient by up to a quarter, or by 0.04 × 10²¹ V/m² where it is small."]}, "run_times": {"this_property": ["r²SCAN single point with electric field gradients (8 atoms, 3,200 k-points): 14 s on 16 vCPUs (AMD EPYC).", "r²SCAN single point with electric field gradients (8 atoms, 1,452 k-points): 25 s on 4 vCPUs (AMD EPYC).", "r²SCAN single point (8 atoms, 720 k-points): 20 s on 4 vCPUs (AMD EPYC).", "Together these used 6.7 vCPU-minutes."]}}